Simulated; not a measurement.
{"step": "Si3H8* → SiH3SiH2* + SiH3*", "covered_by": "O*, 23 in the cell, or 17.0 a nm²", "face": "Mo₃Si(110)", "about": "Part of a network of reactions for the thermal atomic layer deposition of Mo3Si on itself. The slab was cut from the crystal at rev-vdW-DF2's lattice (a = 4.891 Å), and is 6.7 Å thick, with its lowest 44% of atoms held and Si outermost. In rev-vdW-DF2 it had the lowest surface energy of 15 endings of 5 low-index faces that aren't polar, each in its smallest cell, at chemical potentials midway between those of the film's equilibria with its two neighbouring solids. In rev-vdW-DF2's tests of this slab with Cl, CO and an adatom, a finer k-mesh than the energies' moved an energy of adsorption by up to 0.008 eV (0.5%), a wider cell (where the site was the same) by 0.005 eV (0.3%), and more held layers by 0.05 eV (3.1%), where the percentages are of those energies' mean size.", "method": "Plane-wave PAW DFT in our DFT code. rev-vdW-DF2 made the structures and vibrations, from starts that learned potentials proposed, and r²SCAN+rVV10, optB88-vdW and RPBE are single points on those structures. optB88-vdW is close kin to rev-vdW-DF2, so their agreement shows little. RPBE has no dispersion, so it binds large fragments too weakly, to the slab and to each other. A star marks what is adsorbed. Energies are electronic, with no zero-point energy unless they say so. PET-MAD ran with D3 dispersion. The slab is Mo48Si24, with its lowest 32 atoms held, in a cell of 1.35 nm² by 25 Å, with a dipole correction. Its k-mesh is 2×2 shifted for structures and 3×3 shifted for energies, which are extrapolated from a Gaussian smearing of 0.2 eV. Each energy had a search for lower electronic states. rev-vdW-DF2's also tested for a magnet, and the other methods have spin only where it found one. In a bond or a structure the slab's atoms are marked (s) and the layer's (l), and z is from the slab's highest atom under the layer alone. Atoms count as bonded within 1.22 times the sum of their covalent radii plus 0.1 Å, and hollows of different stacking aren't told apart. Wavenumbers are with the slab held still, so by the reduced mass the stretch of a bond to one of its atoms is too low, by up to about half where that atom is much the lighter. The layer is held still too, so the stretch of a heavy atom's bond to one of its light atoms can be several times too low. The layer's copies are spectators, and whatever the equation names is added to them. Every structure has that same count, which stay whole on the slab but are arranged anew, and its energy is taken against the layer alone, as its own search arranged it, which needn't be the lowest way. What is added can squeeze the spectators into the rest of a small cell, which can cost more than on a wide face at this coverage. Only a metal atom that is added, bare or in a complex, may bond to spectators, and not if one of its ligands is their like. Any other bond to one counts as another species, and so as another step. Whether such a layer would form, or last at a process's temperature, isn't tested here. Each reactant and product is at its lowest found, in a cell of its own with the whole layer. But Si3H8* was sought by landing the free molecule, so a lower form may lie behind a barrier. A path may pass through such a form, and the values still count from the given one.", "the_layer_alone_in_rev-vdW-DF2": {"copies_by_their_bonds": {"O to 2 Mo and 1 Si": 15, "O to 1 Mo and 1 Si": 3, "O to 2 Si": 2, "O to 1 Mo and 2 Si": 1, "O to 4 Mo and 1 Si": 1, "O to 3 Mo and 1 Si": 1}, "copies_under_a_slab_atom": 3, "it_rebuilds_the_face": "It moves atoms of the slab by up to about 1.2 Å."}, "search": "The learned potential PET-MAD began 36 scans and 80 guesses with the bonds half made, tried tops in 64 further arrangements of the spectators, and refined the lowest. DFT tried 1 of its lowest paths, and a lower one may exist. Moves between sites, of the spectators too, are taken to be faster than the step.", "known_errors": ["Against 15 barriers of small molecules on Ru, Rh, Ir and NiAl, derived from measurements (three are those of functionals that match molecular beams, one of them RPBE), the mean absolute error was 0.41 eV (46% of the mean size) in rev-vdW-DF2, 0.50 (55%) in r²SCAN+rVV10, 0.35 (39%) in optB88-vdW and 0.16 (18%) in RPBE. On average rev-vdW-DF2 put the 7 from the gas 0.56 eV (77%) too low, the 5 splittings on the surface 0.29 eV (31%) too low and the 3 recombinations 0.28 eV (22%) too high. In rev-vdW-DF2, 29 differences between them of over 0.2 eV (0.87 on average) were 58% off, and 86% had the right sign. So rev-vdW-DF2 missed our pass mark (0.2 eV and 25%, with differences under 50% off and 85% right in sign). RPBE met it. Trends between faces are barely tested. No measured case had a halogen, a precursor or a large ligand, or was on Mo or a silicide.", "That check is of clean faces. Among spectators only two values were checked, water's binding among O on Ru and CO's barrier to burning among O on Rh (with 0.44 of a layer, against the measured 0.5), and the mean absolute error was 0.18 eV (20% of the mean size) in rev-vdW-DF2, 0.33 (37%) in r²SCAN+rVV10, 0.18 (21%) in optB88-vdW and 0.27 (30%) in RPBE. These are too few for a pass.", "A lower arrangement may exist. A fragment that is no step's reactant has seldom had such a start.", "Of 161 random states and tops on covered faces, a search twice as long from another seed found one lower by over 0.1 eV for 29 (18%), by 1.12 eV at most, and only a higher one for 25. It found one for 1 of the 2 that had none.", "In 14 random cases with no spin in the narrower cells, VASP's r²SCAN+rVV10 gave the saddles' heights over their two ends within 0.008 eV of this program's on average (1.0% of their mean size), and 0.04 eV at worst."], "outcome": "On the lowest proposed path DFT found no saddle, and its products relaxed straight back to the reactants. The path may rise further, so the barrier is a lower bound for it. The top is no stationary point: DFT relaxed it with its reacting coordinates held where PET-MAD's path was highest, and with springs on any other bond within the adsorbate that was about to part.", "top_above_the_reactants_eV": {"covered": {"r²SCAN+rVV10": 3.16, "optB88-vdW": 3.03, "RPBE": 3.31}, "clean": {"rev-vdW-DF2": 0.46, "r²SCAN+rVV10": 0.47, "optB88-vdW": 0.43, "RPBE": 0.39}}, "top_above_the_free_molecule_eV": {"covered": {"r²SCAN+rVV10": 2.49, "optB88-vdW": 2.23, "RPBE": 3.59, "signs": "agree"}, "clean": {"rev-vdW-DF2": -1.7, "r²SCAN+rVV10": -1.78, "optB88-vdW": -1.52, "RPBE": -0.56}}, "top_above_the_products_eV": {"covered": {"r²SCAN+rVV10": 6.77, "optB88-vdW": 5.94, "RPBE": 6.44}, "clean": {"rev-vdW-DF2": 1.57, "r²SCAN+rVV10": 1.79, "optB88-vdW": 1.32, "RPBE": 1.4}}, "reaction_energy_eV": {"covered": {"r²SCAN+rVV10": -3.61, "optB88-vdW": -2.91, "RPBE": -3.12, "signs": "agree"}, "clean": {"rev-vdW-DF2": -1.11, "r²SCAN+rVV10": -1.31, "optB88-vdW": -0.89, "RPBE": -1.0}}, "rates": {"about": "By transition-state theory, at kT/h over the highest in free energy of the top and the two sides, with no tunnelling, diffusion or count of equivalent paths. Where two fragments meet, a constant is per site, and is to be multiplied by both coverages. The adsorbate's atoms vibrate harmonically on a rigid slab, with imaginary modes and those under 50 cm⁻¹ raised to that, which understates the entropy of what is loosely bound. They leave out the layer's own vibrations and the entropy of its arrangements.", "°C": [200, 300, 400], "forward": {"rev-vdW-DF2_zero_point_change_to_the_top_eV": -0.09, "rev-vdW-DF2_prefactor_over_the_top_at_300_°C_per_s": "6.4e+13", "log10_rate_constant_per_s": {"rev-vdW-DF2": [-17.1, -11.6, -7.8], "r²SCAN+rVV10": [-18.9, -13.1, -9.1], "optB88-vdW": [-17.6, -12.1, -8.1], "RPBE": [-20.6, -14.5, -10.2], "range": [3.5, 2.9, 2.4], "range_without_RPBE": [1.8, 1.5, 1.3]}}, "backward": {"rev-vdW-DF2_zero_point_change_to_the_top_eV": -0.09, "rev-vdW-DF2_prefactor_over_the_top_at_300_°C_per_s": "4.5e+13", "log10_rate_constant_per_s": {"rev-vdW-DF2": [-48.6, -37.7, -30.0], "r²SCAN+rVV10": [-57.6, -45.1, -36.3], "optB88-vdW": [-48.8, -37.8, -30.1], "RPBE": [-54.1, -42.2, -33.8], "range": [9.0, 7.4, 6.3], "range_without_RPBE": [9.0, 7.4, 6.3]}}, "from_the_gas": {"about": "Of an ideal gas that is trapped at every collision, and then either leaves or takes this step, on 15 sites a nm². It assumes a free way to where the path begins, which may be a ready hole in the layer, so the real chance may be orders of magnitude lower.", "collisions_per_site_and_s_at_10_Pa": [8400.0, 7600.0, 7000.0], "log10_chance_per_collision_if_the_way_in_is_free": {"rev-vdW-DF2": [-28.5, -24.0, -20.8], "r²SCAN+rVV10": [-30.0, -25.3, -21.9], "optB88-vdW": [-27.3, -23.0, -20.0], "RPBE": [-41.8, -35.0, -30.1], "range": [14.5, 12.0, 10.1], "range_without_RPBE": [2.7, 2.3, 1.9]}}}, "in_rev-vdW-DF2": {"apart": {"Si3H8*": "H to 1 Si", "SiH3SiH2*": "Si to 1 Si", "SiH3*": "Si to 1 Si"}, "along_the_path": {"before": {"eV_against_the_top_on_the_structures_mesh": -2.58, "parting_Si1–Si5_Å": 2.35, "bonded": "H to 1 Si"}, "top": {"eV_against_the_top_on_the_structures_mesh": 0.0, "parting_Si1–Si5_Å": 4.23, "bonded": "H to 1 Si"}}, "at_the_top": {"bonds_to_the_slab_Å": {"H2–Si(s)": [1.61]}, "own_bonds_Å": {"Si1–H2": 1.63, "Si1–H3": 1.51, "Si1–H4": 1.51, "Si5–H6": 1.49, "Si5–H7": 1.49, "Si5–Si8": 2.33, "Si8–H9": 1.49, "Si8–H10": 1.48, "Si8–H11": 1.49}, "bader_charge_e": 0.03, "bader_charges_e": {"Si1": 1.53, "Si5": 1.17, "Si8": 2.36}, "work_function_eV": {"the_layer_alone": 6.18, "with_it": 4.92}, "moment_of_the_cell_μB": 0.21, "wavenumbers_cm-1": "110i 34 41 54 62 65 79 113 199 212 222 358 385 391 419 492 564 588 796 837 875 881 913 935 1097 1806 2056 2094 2162 2168 2173 2211 2222", "to_the_nearest_spectators_Å": ["H2–O(l) 2.46", "H2–O(l) 2.51", "H6–O(l) 2.63"], "structure_Å": "Si1 0.00 0.00 2.97; H2 0.14 1.07 1.75; H3 -0.22 -1.21 2.11; H4 1.47 -0.05 3.29; Si5 -3.14 2.83 3.20; H6 -2.48 3.41 2.00; H7 -3.00 3.68 4.41; Si8 -4.54 0.96 3.24; H9 -4.23 0.25 4.51; H10 -4.22 0.13 2.05; H11 -5.96 1.43 3.25; Si(s) 0.93 0.94 0.36; O(l) -0.37 1.00 -0.65; O(l) 1.82 2.28 0.33; O(l) -3.43 4.61 -0.13"}}, "notes": ["Si3H8* is bound differently on the clean face (Si to 1 Mo; H to 1 Mo (×3); Si to 2 Mo and 2 Si), so the two faces' values are of unlike states.", "The two faces' tops are bound in unlike ways, so their difference includes a change of path.", "In RPBE the reactant lies above the free molecule at this structure, so barriers and rates from that state mean little there."], "doubts": ["Some of these results are doubtful; see the notes after them."], "notes_on_the_results": {"doubts": ["Si3H8*, with the layer, moves an atom of the slab by about 1.54 Å, so it doesn't simply lie on the face as that was cut.", "In rev-vdW-DF2 1 of 6 starts of Si3H8* didn't stay as they were. The lowest of those moved an atom of the surface by 1.9 Å, 0.44 eV above the given state.", "On PET-MAD 43 of 112 starts of Si3H8* broke up, so it may split where it reaches the slab, as most of those starts put it in a ready hole in the layer. Its state is only the lowest that stayed whole.", "On PET-MAD 9 of 48 starts of Si3H8* on the clean face broke up, so it may split as it lands. Its state is only the lowest that stayed whole.", "SiH3SiH2*, with the layer, moves an atom of the slab by about 1.78 Å, so it doesn't simply lie on the face as that was cut.", "SiH3*, with the layer, moves an atom of the slab by about 1.77 Å, so it doesn't simply lie on the face as that was cut.", "The top, with the layer, moves an atom of the slab by about 1.76 Å, so it doesn't simply lie on the face as that was cut.", "The top had the program's warning on its electronic state: uncompensated moments."]}, "run_times": ["a search for a fragment's layers with the learned potential PET-MAD (104 atoms): 3,660 s on 16 vCPUs (AMD EPYC).", "anneals by molecular dynamics, and relaxations with a learned potential, and not DFT (95 atoms): 125 s on one shared H100.", "relaxations with a learned potential, and not DFT (95 atoms): 3 s on one shared H100.", "rev-vdW-DF2 relaxation of a slab in our DFT code, 5 runs (95 atoms): 105 to 163 s each on 16 vCPUs (AMD EPYC, Intel Xeon).", "rev-vdW-DF2 single point on a slab in our DFT code, with a search for lower electronic states, 6 runs (95 to 106 atoms): 46 to 1,680 s each on 16 vCPUs (AMD EPYC, Intel Xeon).", "a search for a fragment's poses with the learned potential PET-MAD (83 atoms): 602 s on 16 vCPUs (AMD EPYC).", "a search for a step's saddles with the learned potential PET-MAD, 2 runs (83 to 106 atoms): 1,119 to 3,273 s each on 16 vCPUs (AMD EPYC, Intel Xeon).", "a search for a fragment's poses among spectators with the learned potential PET-MAD (106 atoms): 1,934 s on 16 vCPUs (AMD EPYC).", "rev-vdW-DF2 search for a saddle and its ends in our DFT code, with the learned potential PET-MAD choosing the steps (106 atoms): 1,475 s on 16 vCPUs (Intel Xeon).", "r²SCAN+rVV10 single point on a slab in our DFT code, with a search for lower electronic states, 2 runs (95 atoms): 338 to 768 s each on 16 vCPUs (Intel Xeon).", "optB88-vdW single point on a slab in our DFT code, with a search for lower electronic states, 2 runs (95 atoms): 69 to 118 s each on 16 vCPUs (AMD EPYC, Intel Xeon).", "RPBE single point on a slab in our DFT code, with a search for lower electronic states, 2 runs (95 atoms): 66 to 87 s each on 16 vCPUs (Intel Xeon).", "r²SCAN+rVV10 single point on a slab in our DFT code, with a search for lower electronic states (106 atoms): 962 s on 32 vCPUs (Intel Xeon).", "optB88-vdW single point on a slab in our DFT code, with a search for lower electronic states (106 atoms): 227 s on 32 vCPUs (AMD EPYC).", "RPBE single point on a slab in our DFT code, with a search for lower electronic states (106 atoms): 171 s on 32 vCPUs (AMD EPYC).", "rev-vdW-DF2 force constants of an adsorbate by finite differences in our DFT code, 2 runs (106 atoms): 703 to 1,066 s each on 16 vCPUs (Intel Xeon)."]}